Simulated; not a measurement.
{"title": "The residual resistivity of Cu (fcc) with Co on sites of Cu, 2.9 for each 100 of all its sites", "composition, at.%": {"Cu": 97.1, "Co": 2.9}, "the perfect crystal": "Cu (fcc), Fm-3m (225)", "series": ["The residual resistivity of Cu (fcc) with Co on sites of Cu", "The residual resistivity of Cu (fcc) with defects, about 3 for each 100 of all the crystal's sites", "The residual resistivity of metals with Co on sites of the host, about 3 for each 100 of all the crystal's sites"], "method": "The Kubo–Greenwood formula, summed by our own script on the levels and velocities of plane-wave PAW DFT in VASP 6.6.1, in PBEsol, r²SCAN and LDA, all on structures that PBEsol relaxed at 400 eV on 2×2×2 k-points. Each method has one self-consistent run on each cell, on 8 other inequivalent k-points, at 400 eV, with a Gaussian smearing of 0.1 eV and the PBE PAW datasets Co and Cu. The moments are collinear and began parallel, but were free to turn over, and no other magnetic order was tried. Each spin's resistivity is fitted alone, and the two are combined in parallel, as if no spin flipped. PBEsol comes first, since r²SCAN tends to overestimate metals' moments. Since weak moments are easily lost, each run's charge first settled without spin, and moments of 0.8 μB on each Co then had 20 steps of plain mixing, before Pulay's. The last relaxations began in the same way. The perfect crystal was run without spin. A periodic cell conducts perfectly by itself, so each one's conductivity, as a mean over directions, was summed with an added scattering rate η of 0.1 to 0.5 eV (a Lorentzian's half width), and fitted to 1/(ρ + aη) + cη. The result is the cells' mean ρ, and the extrapolation is our own. The atoms are at rest, so it leaves out phonons, as well as grain boundaries, surfaces, spin–orbit coupling and localisation beyond the cell.", "structures found by": "Three supercells of different shapes each had 208 Cu sites. In each, 6 random Cu atoms were replaced by Co. Each cell was shaken and relaxed on the learned potential PET-MAD, and PBEsol then relaxed its atoms and its cell. PBEsol relaxed it again with spin, both from there and from the unrelaxed sites, and the lower end was kept. The disorder is frozen in, and wasn't annealed. We didn't calculate whether the crystal would hold so much, or would hold it in this form, so a real film may instead have other defects, clusters or a second phase.", "our tests": "We compared about 680 of our results with about 3 defects for each 100 sites, in PBEsol, with the dilute limit by another method and program, which they needn't match exactly. In hosts with ample carriers, about 530 defects with no spin gave a median of 0.99 times that limit, with four fifths between 0.78 and 1.22 times, and all between 0.3 and 2.5. Another 70 weak scatterers, whose limit is under 5 µΩ·cm, gave 0.8 to 2.3 times, and 34 that were run with spin 0.2 to 1.9. In semimetals and other hosts with few carriers, 46 gave 0.1 to 3.3 times. That leaves out the cases that we call unresolved and ten whose guests lay in another place, and no larger amount was compared. The functionals share these errors, so their spread is no bound on them.", "lab check": "This method narrowly passed its lab check on crystals. r²SCAN (or PBEsol, for three with moments) was off by a factor of 1.32 on average, where our limit for passing is 1.35, against the measured residual resistivities of 21 crystals with 2 to 26% of vacancies or solutes. It gave 0.6 to 1.3 times the measured value, but 3.5 times for one nitride whose perfect crystal is unstable. It put in the right order all ten pairs that differ only in amount, and whose measured values differ by over 20%. None had interstitials or exchanged atoms, and none was of NiAl, TiN, Ru, Mo, Rh or Ir.", "doubts": ["Some of these results are doubtful; see the notes after them."], "results": {"PBEsol": {"the residual resistivity, in µΩ·cm": 2.8, "the same from each cell alone, µΩ·cm": [3.2, 2.2, 3.0], "the same from η of 0.2 to 0.6 eV, µΩ·cm": 3.1, "the same for each spin alone, along the starting moments and against them, as a mean over the cells with spin, µΩ·cm": [3.0, 50], "the same for the perfect crystal, which should give zero, µΩ·cm": 0.0, "states at the Fermi level, per eV and atom": 0.36, "the perfect crystal's states there": 0.31, "mean and largest size of an atom's moment, μB": [0.03, 1.46], "each cell's net moment and the sum of its atoms' moments' sizes, μB": [[7.4, 7.5], [7.4, 7.5], [6.3, 6.7]]}, "r²SCAN": {"the residual resistivity, in µΩ·cm": 0.36, "the same from each cell alone, µΩ·cm": [0.42, 0.24, 0.42], "the same from η of 0.2 to 0.6 eV, µΩ·cm": 0.36, "the same for each spin alone, along the starting moments and against them, as a mean over the cells with spin, µΩ·cm": [0.36, 22], "the same for the perfect crystal, which should give zero, µΩ·cm": 0.0, "states at the Fermi level, per eV and atom": 0.3, "the perfect crystal's states there": 0.29, "mean and largest size of an atom's moment, μB": [0.05, 1.85], "each cell's net moment and the sum of its atoms' moments' sizes, μB": [[11.0, 11.1], [11.1, 11.1], [10.9, 10.9]]}, "LDA": {"the residual resistivity, in µΩ·cm": 4.9, "the same from each cell alone, µΩ·cm": [5.7, 3.7, 5.4], "the same from η of 0.2 to 0.6 eV, µΩ·cm": 5.6, "the same for each spin alone, along the starting moments and against them, as a mean over the cells with spin, µΩ·cm": [5.7, 43], "the same for the perfect crystal, which should give zero, µΩ·cm": 0.0, "states at the Fermi level, per eV and atom": 0.35, "the perfect crystal's states there": 0.31, "mean and largest size of an atom's moment, μB": [0.03, 1.31], "each cell's net moment and the sum of its atoms' moments' sizes, μB": [[5.8, 5.8], [6.0, 6.0], [4.2, 4.3]]}}, "the methods' range, as % of their mean": 169, "the resistivity over the number of defects for each 100 of all the sites, µΩ·cm": {"PBEsol": 0.97, "r²SCAN": 0.12, "LDA": 1.7}, "each element's rough share of the states at the Fermi level within the atoms' spheres, in PBEsol, %": {"Cu": 78, "Co": 22}, "the relaxed cells, in PBEsol": {"density, g/cm³": 9.34, "the perfect crystal's density, g/cm³": 9.37, "swelling over the perfect crystal with as many sites, % by volume (unsure by 0.5 points or more)": 0.0, "the largest principal strain of any cell against the perfect crystal, at equal volumes, % (unsure by up to 2 points)": 1.3, "rms move of the atoms from their sites, Å": 0.01, "shortest and typical distance from an atom of the first element to the nearest of the second, Å": {"Co–Co": [2.36, 3.92], "Co–Cu": [2.45, 2.49], "Cu–Cu": [2.47, 2.51]}}, "the first cell": {"vectors, Å": [[3.533, -8.933, 8.901], [3.535, -7.147, -10.683], [12.405, 5.376, 0.0]], "atoms, Å": [["Co", 14.18, 0.03, -3.55], ["Co", 10.61, -7.14, 7.12], ["Co", 3.54, -1.74, -1.73], ["Co", 10.63, 1.8, 1.78], ["Co", 3.54, -0.11, 0.0], ["Co", 3.54, -1.73, 1.73], ["Cu", 15.93, -3.57, -8.9], ["Cu", 15.93, -5.34, -7.13], ["Cu", 15.93, -7.13, -5.35], ["Cu", 14.15, -10.72, -3.56], ["Cu", 15.93, -8.92, -3.56], ["Cu", 17.71, -7.13, -3.57], ["Cu", 14.15, -12.52, -1.79], ["Cu", 15.92, -10.72, -1.78], ["Cu", 17.7, -8.93, -1.78], ["Cu", 10.62, -5.36, -8.9], ["Cu", 12.4, -3.58, -8.91], ["Cu", 14.17, -1.77, -8.9], ["Cu", 8.84, -8.92, -7.14], ["Cu", 10.62, -7.14, -7.13], ["Cu", 12.4, -5.35, -7.13], ["Cu", 14.17, -3.57, -7.13], ["Cu", 8.84, -10.72, -5.35], ["Cu", 10.62, -8.93, -5.35], ["Cu", 12.39, -7.13, -5.35], ["Cu", 14.17, -5.35, -5.35], ["Cu", 15.94, -3.55, -5.35], ["Cu", 8.85, -12.51, -3.56], ["Cu", 10.62, -10.72, -3.56], ["Cu", 12.39, -8.93, -3.56], ["Cu", 14.16, -7.14, -3.57], ["Cu", 15.94, -5.34, -3.57], ["Cu", 8.86, -14.32, -1.78], ["Cu", 10.61, -12.51, -1.79], ["Cu", 12.39, -10.72, -1.78], ["Cu", 14.16, -8.93, -1.78], ["Cu", 15.93, -7.14, -1.78], ["Cu", 14.16, -10.72, 0.0], ["Cu", 15.93, -8.93, 0.0], ["Cu", 17.71, -7.14, 0.0], ["Cu", 5.31, -7.16, -8.91], ["Cu", 7.08, -5.38, -8.92], ["Cu", 8.85, -3.58, -8.91], ["Cu", 5.32, -8.93, -7.14], ["Cu", 7.08, -7.15, -7.13], ["Cu", 8.85, -5.36, -7.13], ["Cu", 10.62, -3.57, -7.13], ["Cu", 12.4, -1.78, -7.12], ["Cu", 14.17, 0.01, -7.12], ["Cu", 5.31, -10.72, -5.35], ["Cu", 7.08, -8.93, -5.34], ["Cu", 8.85, -7.14, -5.34], ["Cu", 10.62, -5.35, -5.35], ["Cu", 12.4, -3.56, -5.34], ["Cu", 14.17, -1.76, -5.33], ["Cu", 7.08, -10.72, -3.56], ["Cu", 8.84, -8.93, -3.57], ["Cu", 10.62, -7.14, -3.57], ["Cu", 12.4, -5.35, -3.56], ["Cu", 14.17, -3.56, -3.56], ["Cu", 7.08, -12.52, -1.78], ["Cu", 8.85, -10.72, -1.78], ["Cu", 10.62, -8.93, -1.78], ["Cu", 12.39, -7.14, -1.78], ["Cu", 14.17, -5.35, -1.78], ["Cu", 15.94, -3.55, -1.78], ["Cu", 7.07, -14.3, -0.01], ["Cu", 8.85, -12.52, -0.01], ["Cu", 10.62, -10.72, 0.0], ["Cu", 12.39, -8.93, 0.0], ["Cu", 14.16, -7.14, 0.0], ["Cu", 15.94, -5.34, 0.0], ["Cu", 12.39, -10.72, 1.78], ["Cu", 14.16, -8.92, 1.78], ["Cu", 15.94, -7.13, 1.78], ["Cu", 3.53, -7.15, -7.13], ["Cu", 5.31, -5.36, -7.12], ["Cu", 7.08, -3.57, -7.12], ["Cu", 5.3, -7.14, -5.34], ["Cu", 7.08, -5.36, -5.34], ["Cu", 8.85, -3.56, -5.34], ["Cu", 10.63, -1.77, -5.34], ["Cu", 12.41, 0.01, -5.33], ["Cu", 5.3, -8.93, -3.56], ["Cu", 7.07, -7.14, -3.56], ["Cu", 8.85, -5.35, -3.56], ["Cu", 10.63, -3.56, -3.56], ["Cu", 12.41, -1.76, -3.56], ["Cu", 5.3, -10.72, -1.78], ["Cu", 7.07, -8.93, -1.78], ["Cu", 8.85, -7.14, -1.78], ["Cu", 10.62, -5.35, -1.78], ["Cu", 12.4, -3.56, -1.78], ["Cu", 14.17, -1.76, -1.79], ["Cu", 7.08, -10.72, 0.0], ["Cu", 8.85, -8.93, 0.0], ["Cu", 10.62, -7.14, 0.0], ["Cu", 12.39, -5.35, 0.0], ["Cu", 14.17, -3.56, 0.0], ["Cu", 7.07, -12.51, 1.78], ["Cu", 8.85, -10.72, 1.78], ["Cu", 10.62, -8.93, 1.78], ["Cu", 12.39, -7.14, 1.78], ["Cu", 14.17, -5.35, 1.78], ["Cu", 15.94, -3.56, 1.78], ["Cu", 12.38, -8.92, 3.56], ["Cu", 14.17, -7.14, 3.57], ["Cu", 15.94, -5.35, 3.57], ["Cu", 3.53, -5.35, -5.33], ["Cu", 5.31, -3.57, -5.34], ["Cu", 7.08, -1.78, -5.33], ["Cu", 3.53, -7.14, -3.56], ["Cu", 5.31, -5.35, -3.56], ["Cu", 7.08, -3.56, -3.56], ["Cu", 8.85, -1.77, -3.56], ["Cu", 10.63, 0.02, -3.56], ["Cu", 12.42, 1.8, -3.56], ["Cu", 5.3, -7.14, -1.78], ["Cu", 7.08, -5.35, -1.78], ["Cu", 8.86, -3.56, -1.78], ["Cu", 10.63, -1.77, -1.78], ["Cu", 12.41, 0.02, -1.79], ["Cu", 5.31, -8.93, 0.0], ["Cu", 7.08, -7.14, 0.0], ["Cu", 8.85, -5.35, 0.0], ["Cu", 10.63, -3.56, 0.0], ["Cu", 12.4, -1.76, 0.0], ["Cu", 14.18, 0.03, 0.0], ["Cu", 5.3, -10.72, 1.78], ["Cu", 7.08, -8.93, 1.78], ["Cu", 8.85, -7.14, 1.78], ["Cu", 10.62, -5.35, 1.78], ["Cu", 12.4, -3.56, 1.78], ["Cu", 14.17, -1.77, 1.78], ["Cu", 7.07, -10.72, 3.56], ["Cu", 8.85, -8.93, 3.57], ["Cu", 10.61, -7.14, 3.56], ["Cu", 12.39, -5.35, 3.56], ["Cu", 14.17, -3.56, 3.56], ["Cu", 12.38, -7.14, 5.35], ["Cu", 14.16, -5.35, 5.34], ["Cu", 15.94, -3.56, 5.35], ["Cu", 1.77, -3.58, -5.33], ["Cu", 3.53, -3.57, -3.55], ["Cu", 5.3, -1.78, -3.54], ["Cu", 7.08, 0.02, -3.54], ["Cu", 3.53, -5.35, -1.78], ["Cu", 5.3, -3.55, -1.78], ["Cu", 7.09, -1.78, -1.78], ["Cu", 8.85, 0.02, -1.78], ["Cu", 10.63, 1.8, -1.78], ["Cu", 12.4, 3.58, -1.78], ["Cu", 3.53, -7.14, 0.0], ["Cu", 5.3, -5.35, 0.0], ["Cu", 7.08, -3.56, 0.0], ["Cu", 8.86, -1.77, 0.0], ["Cu", 10.63, 0.03, 0.0], ["Cu", 12.4, 1.8, 0.01], ["Cu", 5.31, -7.14, 1.78], ["Cu", 7.08, -5.35, 1.78], ["Cu", 8.85, -3.56, 1.78], ["Cu", 10.63, -1.77, 1.78], ["Cu", 12.4, 0.03, 1.78], ["Cu", 5.3, -8.93, 3.56], ["Cu", 7.08, -7.14, 3.56], ["Cu", 8.85, -5.35, 3.56], ["Cu", 10.62, -3.57, 3.56], ["Cu", 12.4, -1.77, 3.56], ["Cu", 14.17, 0.02, 3.56], ["Cu", 5.32, -10.71, 5.36], ["Cu", 7.08, -8.93, 5.35], ["Cu", 8.85, -7.15, 5.35], ["Cu", 10.62, -5.36, 5.35], ["Cu", 12.39, -3.56, 5.34], ["Cu", 14.17, -1.77, 5.34], ["Cu", 12.38, -5.36, 7.12], ["Cu", 14.16, -3.57, 7.12], ["Cu", 1.78, -3.56, -1.78], ["Cu", 5.32, 0.01, -1.77], ["Cu", 3.54, -3.55, 0.0], ["Cu", 5.33, -1.78, 0.0], ["Cu", 7.09, 0.02, -0.01], ["Cu", 8.86, 1.8, 0.0], ["Cu", 10.63, 3.58, 0.01], ["Cu", 3.54, -5.35, 1.78], ["Cu", 5.3, -3.55, 1.78], ["Cu", 7.09, -1.77, 1.77], ["Cu", 8.87, 0.02, 1.78], ["Cu", 3.54, -7.14, 3.56], ["Cu", 5.31, -5.35, 3.56], ["Cu", 7.08, -3.56, 3.56], ["Cu", 8.86, -1.77, 3.56], ["Cu", 10.63, 0.03, 3.55], ["Cu", 5.31, -7.15, 5.34], ["Cu", 7.08, -5.36, 5.34], ["Cu", 8.85, -3.57, 5.34], ["Cu", 10.62, -1.77, 5.34], ["Cu", 5.31, -8.94, 7.13], ["Cu", 7.07, -7.16, 7.13], ["Cu", 8.85, -5.37, 7.12], ["Cu", 1.76, -1.8, 0.0], ["Cu", 5.3, 1.76, -0.01], ["Cu", 1.78, -3.55, 1.78], ["Cu", 5.31, 0.0, 1.77], ["Cu", 3.54, -3.56, 3.55], ["Cu", 3.54, -5.36, 5.34], ["Cu", 3.54, -7.15, 7.13], ["Cu", 12.4, 5.37, 0.0]]}, "notes_on_the_results": {"doubts": ["In r²SCAN the cells differ so much that the value is over 15% unsure.", "Its moments began parallel, and its electrons' spins never flip. Unaligned moments or spin–orbit coupling could raise the value, perhaps severalfold, as in PBEsol one spin conducts 20 times as well as the other. r²SCAN tends to overestimate metals' moments.", "The methods differ by over 30%."]}, "run_times": ["relaxations with the learned potential PET-MAD, and not DFT, 4 runs (208 atoms): 32 to 42 s each on 4 vCPUs (AMD EPYC).", "PBEsol test for moments, in VASP, 3 runs (208 atoms): 4,055 to 4,255 s each on 32 vCPUs (AMD EPYC).", "PBEsol relaxation, in VASP, 10 runs (208 atoms): 903 to 22,376 s each on 32 vCPUs (AMD EPYC, Intel Xeon).", "r²SCAN single point with optical matrix elements, in VASP, 6 runs (208 atoms): 2,275 to 33,711 s each on 32 vCPUs (AMD EPYC, Intel Xeon).", "PBEsol single point with optical matrix elements, in VASP, 6 runs (208 atoms): 2,152 to 15,045 s each on 32 vCPUs (AMD EPYC, Intel Xeon).", "LDA single point with optical matrix elements, in VASP, 6 runs (208 atoms): 2,284 to 31,652 s each on 32 vCPUs (AMD EPYC, Intel Xeon)."]}